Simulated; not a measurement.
{"subject": "Segregation of Cl in place of Al to the Σ9 (221)[1-10] symmetric tilt boundary of RuAl (CsCl type)", "series": ["Guests in place of Al at the Σ9 (221)[1-10] symmetric tilt boundary of RuAl (CsCl type), in which the guest changes", "Cl in place of Al at the grain boundaries of RuAl (CsCl type), in which the boundary changes"], "method": "Plane-wave PAW r²SCAN, at a cutoff of 450 eV, with no spin–orbit coupling, zero-point energy or entropy. The periodic cell has 144 sites and one guest for every 0.80 nm² of the boundary, 8.9 Å from its images. Its size is fixed, and its second boundary, whose atoms are held, is 12.2 Å away. The learned potential PET-MAD proposed forms at the boundary from 36 starts. r²SCAN relaxed 5 of those forms, mostly the likeliest to be lowest. The perfect crystal, in a cell of 128 sites, was searched likewise. Throughout, the perfect crystal included, the guest replaces one Al atom. It may prefer another sort of site, which isn't compared here. A guest beside a vacancy wasn't tried, and a large one may lie lower there. Relaxations ran to 0.015 eV/Å, looser than the program's default, on 5 k-points with a Gaussian smearing of 0.25 eV. Each energy is a single point on 30 k-points, at a smearing of 0.15 eV, with a search for lower electronic states, extrapolated to no smearing. In those the program solves a few k-points and interpolates to the rest, which isn't its default, and the search's trials take a coarser mesh. The other cells' meshes are about as dense. The other methods are such single points on r²SCAN's lowest structures, scaled to their own volume of RuAl: PBEsol (390 eV, lengths × 0.9975) and RPBE (390 eV, lengths × 1.0131). Neighbours are an element's atoms up to 1.25 times as far as its nearest. A segregation energy is a form's energy less that of the guest's lowest form in the perfect crystal, so a negative one means that the boundary binds it. Whether the guest would dissolve or precipitate isn't tested.", "known_errors": "In our tests on 6 cases in conducting compounds, twice the area moved the lowest segregation energy by 0.03 eV on average (3% of the mean size, and at most 0.05 eV), and the change in the work of separation by 0.02 eV on average (2% of the mean size, and at most 0.03 eV). Harder searches on other potentials found a form over 0.05 eV lower, in the bulk or at the boundary, in 1 of 20 random cases, and on the faces in 1 of 20. The wider cells were of NiAl, RuAl and TiN, the searches were in those, ZrN and TaN, and neither had a silicide or an antisite.", "lab_check": "Too few measurements could be compared to pass or fail our segregation energies in conducting compounds. Against the only one, a loosely measured free energy in NiAl, r²SCAN bound the guest too strongly, by 438% of the measured size.", "clean_boundary": {"method": "r²SCAN", "crystal": "CsCl type", "sigma": 9, "disorientation_deg": 38.94, "energy_J_m2": 1.582, "excess_volume_A": 0.28, "work_of_separation_J_m2": 3.98, "roomiest_hole_radius_A": 2.03, "roomiest_hole_radius_in_the_bulk_A": 1.67, "repeat_in_coincidence_cells": 1, "found_by": "A search of 1,009 trials on interatomic potentials, ranked by the learned PET-MAD, varied the grains' slide, the boundary's number of atoms and its repeat, at the crystal's composition. r²SCAN relaxed the lowest candidates, and this is the lowest of those that ended soundly, or the simplest that ties with it. Another form lies within 3% of its energy."}, "in_the_perfect_crystal": [{"form": "in place of Al", "r²SCAN": {"site_without_the_guest": {"neighbours": "8 Ru at a mean 2.58 Å and 6 Al at a mean 2.98 Å", "Voronoi_volume_A3": 13.3}, "guest_to_neighbours_A": {"Ru": [2.41, 2.42, 2.42, 2.42, 2.57, 2.59, 2.59, 2.61], "Al": [3.09, 3.1, 3.1, 3.11, 3.11, 3.11]}, "guest_Voronoi_volume_A3": 12.6, "largest_move_of_the_host_A": 0.17, "guest_Bader_charge_e": -0.54}}], "at_the_boundary": [{"form": "in place of Al, 0.7 Å from the plane (the roomiest site)", "such_places_per_nm2": 3.75, "r²SCAN": {"site_without_the_guest": {"neighbours": "10 Ru at a mean 2.82 Å and 7 Al at a mean 3.35 Å", "Voronoi_volume_A3": 16.3}, "guest_off_that_site_A": 0.68, "guest_to_neighbours_A": {"Ru": [2.42, 2.46, 2.46, 2.47, 2.65, 2.66], "Al": [3.01, 3.05, 3.06, 3.19]}, "guest_Voronoi_volume_A3": 15.8, "largest_move_of_the_host_A": 0.13, "guest_Bader_charge_e": -0.52, "segregation_energy_eV": -1.19}}, {"form": "in place of Al, on the plane (the tightest site)", "such_places_per_nm2": 3.75, "r²SCAN": {"site_without_the_guest": {"neighbours": "6 Ru at a mean 2.48 Å and 5 Al at a mean 2.78 Å", "Voronoi_volume_A3": 12.7}, "guest_off_that_site_A": 0.59, "guest_to_neighbours_A": {"Ru": [2.28, 2.28, 2.35, 2.37, 2.37], "Al": [2.54, 2.54]}, "guest_Voronoi_volume_A3": 12.7, "largest_move_of_the_host_A": 0.24, "guest_Bader_charge_e": -0.81, "segregation_energy_eV": -1.08}}, {"form": "in place of Al, 2.6 Å from the plane", "such_places_per_nm2": 7.49, "r²SCAN": {"site_without_the_guest": {"neighbours": "8 Ru at a mean 2.57 Å and 6 Al at a mean 3.13 Å", "Voronoi_volume_A3": 13.3}, "guest_to_neighbours_A": {"Ru": [2.33, 2.33, 2.37, 2.4, 2.4, 2.69, 2.69, 2.79], "Al": [3.03, 3.05, 3.05, 3.22]}, "guest_Voronoi_volume_A3": 12.6, "largest_move_of_the_host_A": 0.34, "guest_Bader_charge_e": -0.56, "segregation_energy_eV": -0.82}}, {"form": "in place of Al, 1.2 Å from the plane", "such_places_per_nm2": 7.49, "r²SCAN": {"site_without_the_guest": {"neighbours": "7 Ru at a mean 2.60 Å and 7 Al at a mean 3.00 Å", "Voronoi_volume_A3": 14.1}, "guest_off_that_site_A": 1.17, "guest_to_neighbours_A": {"Ru": [2.28, 2.31, 2.31], "Al": [2.62, 2.91, 2.92, 3.1]}, "guest_Voronoi_volume_A3": 15.9, "largest_move_of_the_host_A": 0.64, "guest_Bader_charge_e": -0.63, "segregation_energy_eV": -0.51}}], "lowest_form": {"segregation_energy_eV": {"r²SCAN": -1.19, "PBEsol": -0.87, "RPBE": -1.09}, "agreement": "The methods agree on the sign. In r²SCAN, PBEsol and RPBE the boundary binds the guest. They span 0.32 eV, or 27% of the largest."}, "cohesion": {"method": "The cell is parted at the weakest cut that was found for the clean boundary (others may be as weak) by 13 Å of vacuum, with a dipole correction, and relaxed. The change in the work of separation is the guest's energy on the faces less that in its lowest form at the boundary (Rice and Wang's measure), so a positive one strengthens it and a negative one embrittles it. This is ideal brittle parting, with no plasticity, and it matters only as far as the guest gathers there. r²SCAN relaxed 5 of the potential's forms on the faces.", "lab_check": "Too few measurements could be compared to pass or fail our changes to cohesion in conducting compounds. r²SCAN had the right sign for 0 of 2 guests that mechanical tests find to strengthen NiAl's boundaries, or for 2 of 2 with the guest left where the cut finds it. No other compound was checked.", "doubts": ["Some of these results are doubtful; see the notes after them."], "with_the_guest_in_its_lowest_form_on_or_just_under_either_face": {"form": "1.1 Å beyond the outermost plane of a face that ends in Al and Ru, with one Al site left empty 1.9 Å away", "r²SCAN": {"site_without_the_guest": {"neighbours": "4 Ru at a mean 2.50 Å and 3 Al at a mean 2.88 Å"}, "guest_off_that_site_A": 1.93, "guest_to_neighbours_A": {"Al": [2.38], "Ru": [2.53, 2.53]}, "largest_move_of_the_host_A": 0.14, "guest_Bader_charge_e": -0.67, "change_in_work_function_eV": 0.12, "segregation_energy_eV": -5.13}, "change_in_work_of_separation_eV_per_guest": {"r²SCAN": -3.94, "PBEsol": -3.64, "RPBE": -3.97}, "at_this_coverage": {"r²SCAN": {"J_m2": -0.79, "percent_of_the_clean_work": -19.8}}, "agreement": "The methods agree on the sign. In r²SCAN, PBEsol and RPBE it lowers the work of separation of the boundary. They span 0.33 eV, or 8% of the largest."}, "with_the_guest_left_where_that_cut_finds_it": {"form": "0.6 Å beyond the outermost plane of a face that ends in Al and Ru, with one Al site left empty 1.7 Å away", "r²SCAN": {"site_without_the_guest": {"neighbours": "6 Ru at a mean 2.56 Å and 4 Al at a mean 2.94 Å"}, "guest_off_that_site_A": 1.72, "guest_to_neighbours_A": {"Ru": [2.38, 2.44]}, "largest_move_of_the_host_A": 0.21, "guest_Bader_charge_e": -0.54, "change_in_work_function_eV": 0.06, "segregation_energy_eV": -3.86}, "change_in_work_of_separation_eV_per_guest": {"r²SCAN": -2.68, "PBEsol": -2.45, "RPBE": -2.75}, "at_this_coverage": {"r²SCAN": {"J_m2": -0.54, "percent_of_the_clean_work": -13.5}}, "agreement": "The methods agree on the sign. In r²SCAN, PBEsol and RPBE it lowers the work of this parting, which isn't the easiest. They span 0.30 eV, or 11% of the largest."}, "notes_on_the_results": {"doubts": ["In r²SCAN, PBEsol and RPBE, on the faces, the cell without the guest is magnetic, and the guest can change its moments.", "So its faces are metastable, and the value of a guest that disturbs them is unsure by up to about 0.4 eV."]}}, "structure": {"about": "The lowest form at the boundary, relaxed in r²SCAN, in Å, from the guest outwards. The boundary is normal to z.", "cell": [[6.328, 6.328, 0.0], [-6.328, 6.328, 0.0], [0.0, 0.0, 24.43]], "atoms": "Cl 0.00 0.00 0.00; Ru 0.01 0.80 -2.28; Ru 0.00 -1.97 -1.47; Ru -2.01 -1.24 0.69; Ru 2.02 -1.24 0.69; Ru -2.18 1.38 -0.58; Ru 2.20 1.38 -0.58; Al 0.00 -2.93 0.71; Al -2.15 -0.69 -2.05; Al 2.16 -0.69 -2.05; Al 0.00 3.02 -1.03; Ru -2.15 1.39 1.98; Ru 2.15 1.39 1.98; Ru 0.00 -2.02 2.88; Ru 0.00 0.82 3.68; Al 0.00 2.98 2.38; Al -2.07 -0.69 3.35; Al 2.08 -0.69 3.35; Al -2.10 -3.36 -1.00; Al 2.11 -3.36 -1.00; Al -2.13 3.53 0.68; Al 2.13 3.53 0.68; Al 0.00 -1.29 -3.98; Al -4.20 0.09 0.69; Al 4.21 0.09 0.71; Al -2.11 2.23 -3.00; Al 2.12 2.24 -3.00; Al -2.11 -3.35 2.37; Al 2.12 -3.34 2.37; Ru -4.21 -1.98 -1.51; Ru -4.24 0.81 -2.30; Ru 4.21 -1.98 -1.51; Ru 4.25 0.81 -2.30; Ru -2.10 -2.72 -3.49; Ru 2.10 -2.72 -3.49; Ru -2.10 0.11 -4.44; Ru 2.11 0.11 -4.44; Ru 0.00 3.59 -3.50; Ru 0.00 -5.00 -0.61; Ru 0.00 5.03 0.67; Al 0.00 -4.10 -3.02; Al 0.00 1.48 -4.92; Al -2.10 2.26 4.37; Al 2.11 2.26 4.37; Ru 0.01 -5.00 1.97; Ru -4.20 -1.95 2.86; Ru 4.21 -1.95 2.86; Al 0.00 -1.27 5.34; Ru -4.21 0.81 3.64; Ru 4.21 0.81 3.64; Al -4.22 -1.28 -3.98; Al 4.22 -1.28 -3.98; Ru -2.11 -2.71 4.86; Ru 2.11 -2.71 4.86; Al 0.00 5.61 -2.01; Al 0.00 -4.10 4.37; Ru 0.00 3.63 4.86; Ru -2.11 0.11 5.78; Ru 2.11 0.11 5.78; Al 0.00 1.48 6.25; Ru 0.00 -3.41 -5.45; Ru 0.00 -0.59 -6.46; Ru -2.11 2.92 -5.43; Ru 2.12 2.92 -5.44; Al 0.00 5.61 3.36; Al -4.22 1.47 -4.89; Al 4.22 1.47 -4.89; Al -2.11 -1.96 -5.99; Al 2.11 -1.96 -5.99; Al -4.21 -1.26 5.33; Al 4.22 -1.27 5.33; Al -2.10 0.79 -6.91; Al 2.11 0.79 -6.91; Al 0.00 4.36 -5.99; Ru 0.00 -3.41 6.79; Ru 0.00 -6.23 -4.44; Al -4.22 1.47 6.24; Al 4.22 1.47 6.24; Ru -2.11 2.93 6.79; Ru 2.11 2.93 6.79; Ru 0.00 2.23 -7.39; Ru -4.21 -0.59 -6.46; Ru 4.22 -0.59 -6.46; Ru 0.00 -0.59 7.81; Al -2.10 -1.95 7.35; Al 2.11 -1.95 7.35; Al 0.01 -2.73 -7.87; Ru 0.00 -6.22 5.78; Al 0.00 4.37 7.35; Al -2.11 0.79 8.25; Al 2.11 0.79 8.25; Ru -2.10 -4.10 -7.38; Ru 2.11 -4.10 -7.38; Al 0.00 -5.55 -6.91; Ru -4.21 -0.59 7.81; Al 0.01 0.22 -8.89; Al -2.11 3.60 -7.86; Ru 4.22 -0.59 7.81; Al 2.12 3.60 -7.86; Ru -2.10 -1.29 -8.61; Ru 2.12 -1.29 -8.61; Ru 0.00 2.23 8.73; Al 0.00 -2.72 9.22; Ru -2.11 1.50 -9.36; Ru 2.11 1.50 -9.36; Al -4.21 0.22 -8.89; Al 4.22 0.22 -8.89; Ru -2.11 -4.10 8.73; Ru 2.11 -4.10 8.73; Al 0.00 -5.54 8.25; Ru 0.01 5.04 -8.61; Al -2.11 3.60 9.22; Al 2.11 3.60 9.22; Al 0.00 0.22 10.24; Ru -2.11 -1.29 9.96; Ru 2.11 -1.29 9.96; Al 0.00 2.86 -9.87; Ru 0.00 -1.86 -10.27; Ru 0.00 -4.83 -9.36; Al -2.10 -3.47 -9.87; Al 2.11 -3.47 -9.87; Ru -2.11 1.50 10.71; Ru 2.11 1.50 10.71; Al -4.21 0.22 10.24; Al 4.22 0.22 10.24; Ru 0.00 5.04 9.96; Ru -4.21 -1.86 -10.27; Ru 4.22 -1.86 -10.27; Ru 0.00 0.81 -11.54; Al 0.00 2.86 11.22; Ru 0.00 -4.83 10.71; Al -2.10 -0.59 -11.54; Al 2.11 -0.59 -11.54; Ru 0.00 -1.86 11.63; Al -2.10 -3.47 11.22; Al 2.11 -3.47 11.22; Al -2.10 2.32 -11.54; Al 2.11 2.32 -11.54; Al 0.00 -4.01 -11.54; Ru -4.21 0.81 -11.54; Ru 4.22 0.81 -11.54; Ru -4.21 -1.86 11.63; Ru 4.22 -1.86 11.63; Al 0.00 5.74 -11.54"}, "run_times": ["relaxations with the learned potential PET-MAD, which propose the guest's sites, 3 runs (128 to 144 atoms): 73 to 180 s each on 16 vCPUs (AMD EPYC).", "r²SCAN relaxation, 10 runs (128 to 144 atoms): 93 to 494 s each on 8 vCPUs (AMD EPYC).", "r²SCAN single point, with a search for lower electronic states, in the DFT code, 5 runs (128 to 144 atoms): 162 to 1,004 s each on 16 vCPUs (AMD EPYC, Intel Xeon).", "r²SCAN single point, with a search for lower electronic states, in the DFT code, 3 runs (128 to 144 atoms): 29 to 94 s each on one H200.", "PBEsol stresses of the perfect crystal, for its lattice, in the DFT code (2 atoms): 5 s on 16 vCPUs (AMD EPYC).", "PBEsol single point, with a search for lower electronic states, in the DFT code, 2 runs (128 atoms): 21 to 22 s each on one H100.", "RPBE stresses of the perfect crystal, for its lattice, in the DFT code (2 atoms): 5 s on 16 vCPUs (AMD EPYC).", "RPBE single point, with a search for lower electronic states, in the DFT code, 4 runs (128 to 144 atoms): 18 to 47 s each on one H200.", "RPBE single point, with a search for lower electronic states, in the DFT code (128 atoms): 21 s on one H100.", "PBEsol single point, with a search for lower electronic states, in the DFT code, 3 runs (144 atoms): 17 to 49 s each on one H200.", "r²SCAN relaxation, 7 runs (144 atoms): 300 to 4,971 s each on 16 vCPUs (AMD EPYC, Intel Xeon).", "r²SCAN single point, with a search for lower electronic states, in the DFT code, 2 runs (144 atoms): 110 to 117 s each on one H100.", "PBEsol single point, with a search for lower electronic states, in the DFT code, 2 runs (144 atoms): 748 to 761 s each on 16 vCPUs (AMD EPYC).", "RPBE single point, with a search for lower electronic states, in the DFT code, 2 runs (144 atoms): 813 to 1,999 s each on 16 vCPUs (AMD EPYC, Intel Xeon)."]}